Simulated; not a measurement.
{"formula": "AgMnPdO4", "space_group": "Imma", "property": "electric field gradients and quadrupole couplings", "method": {"name": "r²SCAN+U (U = 1.7 eV on Mn)", "program": "dft", "known_error": "In our tests on 74 crystals, none a known magnet or with a U, 83 quadrupole couplings lay typically 10% from the measured ones, but small ones can be far off, and in four salts with nearly degenerate d orbitals Fe's Mössbauer splittings were mostly 1.6 to 3 times too large."}, "notes": ["The gradients are for atoms at rest. Vzz is the tensor's principal value of largest size. A coupling is the size of eQVzz/h, for the isotope's tabulated quadrupole moment Q (Stone, IAEA, INDC(NDS)-0833, 2021). A site's number counts its element's sites in the structure's order.", "The gradients are those of the magnetic state, whose order, uneven filling of the orbitals or slight distortion can give a site a gradient or an asymmetry that the structure's symmetry forbids. Where it makes a site's atoms differ, the largest is given. An NQR line leaves out the hyperfine field of that order, which would split it.", "The remaining notes are on the crystal's structure and ground state.", "In our tests on oxides, the gap in r²SCAN with a U missed measured ones by 0.5 eV on average, and was about as often too wide as too narrow.", "r²SCAN+U can choose the wrong magnetic order, or give one to a crystal that really has none."], "caution": "Some of these results are doubtful; see the notes after them.", "structure": {"cell": {"a": 5.892, "b": 6.247, "c": 9.224}, "sites": [["Ag", "4e", 0, 0.25, 0.6482], ["Mn", "4c", 0.25, 0.25, 0.25], ["Pd", "4a", 0, 0, 0], ["O", "8h", 0, 0.0461, 0.219], ["O", "8i", 0.2189, 0.25, 0.0096]], "relaxed_in": "r²SCAN+U (U = 1.7 eV on Mn)", "starting_structure": "a calculated one from the Alexandria database"}, "values": {"sites": {"Ag": {"Vzz_1e21_V_per_m2": -0.99, "asymmetry": 0.86}, "Mn": {"Vzz_1e21_V_per_m2": -4.26, "asymmetry": 0.79, "Vzz_axis": "at 58° to its shortest bond (to O)", "isotope": "55Mn", "quadrupole_coupling_size_MHz": 34.0, "highest_NQR_line_MHz": 9.31}, "Pd": {"Vzz_1e21_V_per_m2": null}, "O1": {"Vzz_1e21_V_per_m2": 6.37, "asymmetry": 0.19, "isotope": "17O", "quadrupole_coupling_size_MHz": 3.95, "highest_NQR_line_MHz": 1.17}, "O2": {"Vzz_1e21_V_per_m2": -10.5, "asymmetry": 0.39, "isotope": "17O", "quadrupole_coupling_size_MHz": 6.53, "highest_NQR_line_MHz": 1.9}}}, "ground_state": {"method": "r²SCAN+U", "program": "dft", "energy_above_hull_meV_per_atom": 63, "magnetic_order": "antiferromagnetic"}, "notes_on_the_results": {"notes": ["In 10²¹ V/m², Vzz comes out as −0.67 (asymmetry 0.98) at Pd. That isn't given as a value, since it's what is left of large parts that cancel, on which our codes have disagreed.", "By Löwdin's projections, Mn's d orbitals hold 5.04 electrons, and dxy + dx²−y² − (dxz + dyz)/2 − dz² is −0.11, with z along the axis of Vzz. These counts move charge from anions to cations, so they compare only between sites with like neighbours, and to about 0.03 electron. A positive imbalance makes Vzz more positive, but uneven p orbitals, which aren't counted, often outweigh it.", "Where the asymmetry is near 1, Vzz's sign and axis say little.", "The remaining notes are on the crystal's structure and ground state.", "The electrons with a U may settle in several states, and this is the lowest that a search found in this cell."]}, "run_times": {"this_property": ["r²SCAN+U single point with electric field gradients (14 atoms, 240 k-points, spin-polarised): 29 s on 16 vCPUs (AMD EPYC).", "r²SCAN+U single point (14 atoms, 240 k-points, spin-polarised): 36 s on 16 vCPUs (AMD EPYC).", "Together these used 17 vCPU-minutes."]}}